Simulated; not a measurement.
{"film": "amorphous In–Ga–Zn oxide (In:Ga:Zn = 3:2:1)", "defect": "one H in an oxygen vacancy", "method": "Plane-wave PAW DFT in VASP 6.6.1, with the potentials In_d, Ga_d_GW, Zn, O and H, at 450 eV, in a periodic amorphous cell of about 72 metal atoms, made self-consistent at the one k-point (¼, ¼, ¼). Each run begins with a rough one in PBEsol, which in a charged cell gives a BRMIX warning, as it starts from neutral atoms. Every run is a single point at a structure that r²SCAN relaxed in our DFT code, in a cell that a learned potential had quenched. A defect's structure is a minimum from a search about one site. It needn't be the lowest there, nor its charge the stable one. The cell has one defect for about 100 O, and a uniform background cancels any charge. Its O are matched to the perfect film's by the least movement, which also names any vacant site, and a distance from the defect is from the nearest of that site and its H. r²SCAN and LAK are meta-GGAs, and HSE06 is a screened hybrid. A quadrupole coupling, as NMR sees it, is C_Q = eQV_zz/h, where V_zz is the largest principal value in size of the electric field gradient at the nucleus, with the atoms at rest and no spin. η is that tensor's asymmetry, from 0 to 1, and near 1 the sign of C_Q means little. Q is 2.85783 for ²H, −25.58 for ¹⁷O, 772 for ¹¹⁵In, 107 for ⁷¹Ga and 122 for ⁶⁷Zn, in mb (Pyykkö, Mol. Phys. 116, 1328, 2018), the last good to 8%. The cores are frozen, so their polarisation is left out. The atoms described are any H, any hydroxyl's O, the nearest metal to any H on metal and, where electrons are trapped, the nearby metal or pair of metals whose spheres gain most s electrons in r²SCAN. Beside an H, those must also match the metals that hold the electrons in our DFT code. If that leaves no O or no metal, the most changed one is added, which is that within 4 Å whose 1s level the defect moves most, up or down. In, Ga and Zn count as bonded to O within 2.65, 2.35 and 2.5 Å, and to H within 2.45, 2.2 and 2.25, and H to O within 1.3.", "film's_making": "The film is modelled by 8 cubic, periodic and stoichiometric cells of 174 atoms, with no surface and no hydrogen of their own. A learned potential cooled each from a melt, at 10 K/ps from 1,900 to 700 K, at no pressure. r²SCAN relaxed the cells to zero pressure, though a cube keeps a shear stress of about 1 GPa, and aged them: it put a vacancy (neutral, and +2) or a proton at each O, or a hydride beside each metal atom, relaxed, undid that and relaxed again, and kept any form that was over 0.04 eV lower with no O–O or metal–metal bond. A wider search can still find lower ones. A sputtered or ALD film isn't made so, and its structure may differ.", "known_errors": "Against PySCF's r²SCAN with all electrons in 11 small molecules, the gradients at In, Ga and Zn were on average 10 to 12% too small with the usual potentials, and 2 to 4% with semicore ones, which free the next s and p shells. With either they were about 4% too small at O, and 3% too large at H. In four cells of amorphous InGaZnO₄, semicore potentials raised In's by 10%, Ga's by 9% and Zn's by 4%. No value here is corrected for that. In five defects' cells with the usual potentials, a cutoff of 600 eV or four k-points moved an element's in r²SCAN by under 1% on average. No larger cell was tried, and no second code has repeated a film.", "lab_check": "Against seven measured couplings of Zn, Ga and O in crystalline oxides and hydroxides, r²SCAN's median miss was 20%, which misses our bar of 15%, LAK's 20% and HSE06's 18%. r²SCAN's were 20 to 26% too small at three Ga, 43% at the one Zn, and up to 17% too large at three O. With semicore potentials, which we tried afterwards, its median miss was 18%. We found none at In or H, or in a film.", "series": "Quadrupole couplings: single H atoms in oxygen vacancies in amorphous In–Ga–Zn oxide (In:Ga:Zn = 3:2:1)", "cell": {"name": "cell 8, site 107", "atoms_with_no_defect": "In36 Ga24 Zn12 O102", "side_Å": 13.08, "film's_density_g/cm³": 6.15}, "charge": "−1", "hydrogen_is": "H on metal", "metals_about_the_vacant_site_in_the_perfect_film": "InGaZn2", "atoms_within_4_Å_of_the_defect_or_described_below,_by_their_numbers_in_this_cell,_xyz_in_Å": "the vacant site: -0.31 -1.10 -2.12; H 173: 0.00 0.00 0.00; In 22: -0.01 -1.57 -3.69; Zn 62: -0.15 -0.60 1.56; In 35: -0.53 -2.61 -1.00; O 89: 0.65 0.60 -2.54; In 17: 0.07 1.91 -0.65; Ga 54: 1.88 -0.26 -1.34; O 115: 2.09 1.30 -0.39; In 18: -2.43 0.24 -2.50; O 133: -2.16 -1.40 -3.88; O 91: 1.69 -1.96 -0.62; O 106: -1.75 0.52 1.93; O 107: -1.98 1.65 -0.95; O 112: -1.10 -2.28 1.15; Ga 55: -2.86 0.81 0.50; O 140: 1.25 0.16 2.74; Zn 65: 2.39 1.27 1.51; O 103: 0.16 -3.80 -3.88; O 116: 0.67 3.05 1.08; O 127: 2.05 -1.73 -4.45; O 137: -3.30 -0.65 -0.57; O 118: 0.10 0.11 -5.28; Ga 41: 0.35 1.62 -4.15; O 86: -2.39 -3.58 -0.84; O 122: -1.56 1.69 -3.90; O 160: 0.51 -4.50 -0.93", "about_this_form": ["A wider search in r²SCAN has since found a lower form at this site and charge.", "In r²SCAN this form's highest filled level lies over the conduction edge or within 0.3 eV of it, so in a larger cell the band may take its electrons.", "Its H is bonded as at charge +1, and metals nearby trap the two further electrons. Except in Ga-rich films with no In, such forms nearly always lie over their site's form at +1 in HSE06, even with the Fermi level at the conduction edge."], "nuclei": [{"nucleus": "²H of atom 173", "is": "an H on metal", "neighbours_(and_how_many_O_each_metal_has)": "Zn at 1.67 Å (3 O), In at 2.02 Å (5 O); nearest O at 2.49 and 2.65 Å", "C_Q_MHz": {"r²SCAN": 0.052, "LAK": 0.053, "HSE06": 0.054}, "η": {"r²SCAN": 0.3, "LAK": 0.31, "HSE06": 0.3}}, {"nucleus": "¹⁷O of atom 115", "is": "the most changed O within 4 Å", "neighbours_(and_how_many_O_each_metal_has)": "Ga at 1.83 Å (4 O), Zn at 1.92 Å (4 O), In at 2.12 Å (5 O)", "from_the_defect_Å": 2.49, "in_the_perfect_film": "Ga at 1.87 Å (5 O), Zn at 2.04 Å (4 O), Zn at 2.09 Å (5 O), In at 2.10 Å (5 O)", "moved_from_there_Å": 1.51, "in_the_perfect_film_in_r²SCAN": {"C_Q_MHz": 1.4, "η": 0.78}, "C_Q_MHz": {"r²SCAN": 3.55, "LAK": 3.31, "HSE06": 3.67}, "η": {"r²SCAN": 0.72, "LAK": 0.78, "HSE06": 0.71}}, {"nucleus": "⁶⁷Zn of atom 62", "is": "the nearest metal to an H on metal", "neighbours": "O at 1.98, 1.98 and 1.99 Å; H at 1.67 Å; nearest metal Zn at 3.15 Å", "from_the_defect_Å": 1.67, "in_the_perfect_film": "O at 1.97, 1.98, 1.98 and 2.04 Å; nearest metal Zn at 2.96 Å", "moved_from_there_Å": 0.11, "in_the_perfect_film_in_r²SCAN": {"C_Q_MHz": -19.3, "η": 0.51}, "C_Q_MHz": {"r²SCAN": -12.9, "LAK": -13.1, "HSE06": -13.4}, "η": {"r²SCAN": 0.25, "LAK": 0.27, "HSE06": 0.22}}, {"nucleus": "¹¹⁵In of atom 35", "is": "a metal with a share of the trapped electrons", "neighbours": "O at 2.10, 2.16, 2.25 and 2.35 Å; nearest metal In at 2.94 Å", "from_the_defect_Å": 1.9, "in_the_perfect_film": "O at 2.04, 2.09, 2.15, 2.17 and 2.17 Å; nearest metal Ga at 3.08 Å", "moved_from_there_Å": 0.28, "s_electrons_gained_in_r²SCAN": 0.12, "in_the_perfect_film_in_r²SCAN": {"C_Q_MHz": -212, "η": 0.87}, "C_Q_MHz": {"r²SCAN": -215, "LAK": -227, "HSE06": -235}, "η": {"r²SCAN": 0.9, "LAK": 0.88, "HSE06": 0.86}}, {"nucleus": "¹¹⁵In of atom 22", "is": "a metal with a share of the trapped electrons", "neighbours": "O at 2.16, 2.20, 2.24, 2.32 and 2.55 Å; nearest metal In at 2.94 Å", "from_the_defect_Å": 1.67, "in_the_perfect_film": "O at 2.11, 2.17, 2.18, 2.19, 2.20 and 2.24 Å; nearest metal In at 3.07 Å", "moved_from_there_Å": 0.53, "s_electrons_gained_in_r²SCAN": 0.1, "in_the_perfect_film_in_r²SCAN": {"C_Q_MHz": -96, "η": 0.45}, "C_Q_MHz": {"r²SCAN": 154, "LAK": 154, "HSE06": 158}, "η": {"r²SCAN": 0.71, "LAK": 0.73, "HSE06": 0.76}}], "other_atoms_within_4_Å": {"columns": "the atom (and its neighbours), its distance from the defect in Å, C_Q in MHz in the perfect film in r²SCAN, the same here in r²SCAN, LAK and HSE06, and η here in r²SCAN", "rows": ["O 89 (In2Ga2) 2.00 3.97 -4.73 -4.58 -4.86 0.34", "In 17 (5 O and 1 H, was 5 O) 2.02 174 217 216 227 0.91", "Ga 54 (4 O, was 5 O) 2.32 -7.5 -21.9 -22.1 -22.9 0.32", "In 18 (5 O, was 6 O) 2.54 -243 297 291 311 0.78", "O 133 (In2Ga) 2.57 4.39 5.30 4.96 5.51 0.39", "O 91 (InGa2) 2.64 4.89 -5.93 -5.73 -6.17 0.80", "O 106 (InGaZn) 2.66 4.42 -4.49 -4.31 -4.63 0.71", "O 107 (In2Ga) 2.75 3.83 3.87 3.61 4.04 0.32", "O 112 (In3Zn) 2.79 -2.02 -2.08 -1.94 -2.20 0.78", "Ga 55 (4 O) 3.01 15.3 14.9 15.0 15.5 0.30", "O 140 (GaZn3) 3.01 -2.15 -2.56 -2.50 -2.66 0.74", "Zn 65 (4 O, was 5 O) 3.10 10.8 -19.0 -19.3 -19.6 0.28", "O 103 (In4) 3.26 -1.95 -1.81 -1.70 -1.97 0.28", "O 116 (InGaZn, was InGaZn2) 3.30 -4.08 -3.98 -3.76 -4.18 0.72", "O 127 (In4) 3.38 -1.92 -1.33 -1.20 -1.44 0.46", "O 137 (In2GaZn) 3.40 2.11 2.22 2.08 2.42 0.76", "O 118 (In2GaZn) 3.41 1.81 1.45 1.45 1.42 0.43", "Ga 41 (5 O) 3.46 6.6 14.1 14.0 14.3 0.18", "O 86 (In3) 3.48 4.87 3.93 3.57 4.20 0.49", "O 122 (InGa2) 3.54 5.61 5.50 5.25 5.66 0.40", "O 160 (In2Ga) 3.69 4.17 3.41 3.19 3.59 0.35"]}, "run_times": ["r²SCAN ground state, with core levels and field gradients, in VASP, 2 runs (174 atoms): 583 to 703 s each on 16 vCPUs (AMD EPYC, Intel Xeon).", "LAK ground state, with core levels and field gradients, in VASP (174 atoms): 823 s on 16 vCPUs (Intel Xeon).", "HSE06 ground state, with core levels and field gradients, in VASP (174 atoms): 5,340 s on 16 vCPUs (AMD EPYC)."]}